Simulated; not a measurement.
{"formula": "LiBaVF6", "space_group": "C2", "property": "Bader charges", "method": {"name": "r²SCAN+U (U = 1 eV on V), with Bader's analysis of the density", "program": "our DFT code", "known_error": "In our tests on over 100 crystals, our DFT code's and VASP's mean charges of an element differed by 0.01 e in the median, and by about 0.3 e at most, in perchlorates, where our DFT code's match a calculation with all the electrons."}, "notes": ["A Bader charge is not an oxidation state: in a salt it's usually smaller, and in an alloy it also counts how the atoms share the space.", "Our own script averages the atoms' charges, and gives any maximum of the density on a bond between two like atoms of a non-metal or metalloid to those atoms.", "The remaining notes are on the crystal's structure and ground state.", "The crystal's structure is within 0.1 Å of space group P312.", "In our tests on five chlorides and bromides, the gap in r²SCAN with a U was up to 1.5 eV too narrow. We have tested no fluoride, whose gap may be several eV too narrow.", "r²SCAN+U can choose the wrong magnetic order, or give one to a crystal that really has none.", "With a U, an order of the d orbitals can distort a crystal far more than it really does."], "caution": "The crystal's structure or ground state is in some doubt; see the notes after the results.", "values": {"mean_charges_e": {"Li": 0.92, "Ba": 1.77, "V": 2.12, "F": -0.8}, "mean_basin_volumes_Å3": {"Li": 2.9, "Ba": 25.9, "V": 7.8, "F": 15.9}}, "structure": {"cell": {"a": 5.276, "b": 9.073, "c": 5.577, "beta": 90.47}, "sites": [["Li", "2a", 0, 0, 0], ["Ba", "2b", 0, 0.3321, 0.5], ["V", "2a", 0, 0.6653, 0], ["F", "4c", 0.1182, 0.8275, 0.2002], ["F", "4c", 0.1823, 0.5276, 0.2011], ["F", "4c", 0.1974, 0.1479, 0.1991]], "relaxed_in": "r²SCAN+U (U = 1 eV on V)", "starting_structure": "a calculated one from the Alexandria database"}, "ground_state": {"method": "r²SCAN+U", "program": "our DFT code", "energy_above_hull_meV_per_atom": 23, "magnetic_order": "ferromagnetic", "kind_of_order_is_decided_in_this_method": false}, "notes_on_the_results": {"notes": ["The remaining notes are on the crystal's structure and ground state.", "The crystal's relaxation began in space group P312 with 9 atoms in the primitive cell, and didn't keep that symmetry.", "The magnetic order is undecided, since the lowest states are too close to rank with confidence."]}, "run_times": {"this_property": ["Our DFT code, r²SCAN+U single point with Bader charges (9 atoms, 288 k-points, spin-polarised): 36 s on 16 vCPUs (Intel Xeon)."]}}